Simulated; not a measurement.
{"formula": "Bi2ZnZrO6", "space_group": "R3", "property": "point defect", "of": {"defect": "Zn vacancy"}, "method": {"name": "HSE06 supercell at one k-point, with the atoms held where r²SCAN left them after a search in PBEsol, and corrected for its size", "program": "VASP 6.6.1, with our DFT code for the band gap and the permittivities, and pydefect 0.10.1 for the correction"}, "notes": ["Charges from +4 to −2 were calculated, in a supercell of 60 atoms whose images lie 10.0 Å apart. There, at one mean-value k-point, away from Γ, VASP relaxed 37 defect structures with PBEsol, and then, with r²SCAN, the best at each charge that the defect held. A relaxation stops, often at its first step in the second functional, once it is predicted to gain under 4 meV more in the first or 8 meV in the second, and that gain is counted. One that runs out of steps may have up to 50 meV left. The size correction (after Kumagai and Oba) uses a static permittivity of 26 to 39 by axis.", "At a charge of 0 or above, the vacancy's holes can bond the anions around it in many ways. So further starting structures brought those anions together, or moved one towards the empty site. The most promising new structures, if any, were also relaxed in r²SCAN, and count where it finds them clearly lower. A still lower one isn't ruled out.", "In such a compound of Bi, HSE06's gap may be too wide as well as too narrow, and the levels' depths err with it.", "The remaining notes are on the crystal's structure and ground state.", "With spin–orbit coupling a gap in r²SCAN is usually too narrow, so it needn't be nearer the real one than the gap without."], "caution": "Some of these results are doubtful; see the notes after them.", "structure": {"cell": {"a": 5.761, "c": 14.417}, "sites": [["Bi", "3a", 0, 0, 0], ["Bi", "3a", 0, 0, 0.4999], ["Zn", "3a", 0, 0, 0.2215], ["Zr", "3a", 0, 0, 0.7154], ["O", "9b", 0.0991, 0.3549, 0.7763], ["O", "9b", 0.0974, 0.7345, 0.2766]], "relaxed_in": "r²SCAN", "starting_structure": "a calculated one from the Alexandria database"}, "values": {"host_band_gap_eV": 4.26, "stable_charges": null, "transition_levels": [{"charges": "+3/+2", "above_valence_band_eV": null, "below_conduction_band_eV": null}, {"charges": "+2/0", "above_valence_band_eV": null, "below_conduction_band_eV": null}, {"charges": "0/-2", "above_valence_band_eV": null, "below_conduction_band_eV": null}]}, "ground_state": {"method": "r²SCAN", "program": "our DFT code", "energy_above_hull_meV_per_atom": 74, "magnetic_order": "none"}, "notes_on_the_results": {"notes": ["VASP then ran HSE06 on five of the defect's structures and on the perfect cell, with the atoms held. Those are the states that were stable in r²SCAN or might become so, and the hybrid hasn't tested any other charge. The valence-band top is the perfect cell's highest level, moved by r²SCAN's step from its k-point to the true top, and the gap of 4.3 eV is HSE06's by our DFT code. These values leave out spin–orbit coupling, which narrows the ground state's gap by 0.44 eV.", "The study in r²SCAN has these doubts. At a charge of +2, but for the move of the valence-band top to HSE06's, holes are bound hardly more deeply than in the perfect crystal, if at all, and may lie on the host. So that charge isn't counted. With the Fermi level at the conduction-band bottom, Zr on Zn's site and a distant vacancy of Zr together cost 2.2 eV less, so there this vacancy may turn into such a pair. With the Fermi level at the conduction-band bottom, Bi on Zn's site and a distant vacancy of Bi together cost 1.9 eV less, so there this vacancy may turn into such a pair. Whether a charge more positive than −1 is stable isn't known, since that turns on an energy that this method can't give. The hybrid ran only on its structures, so a level beside a charge of +2 isn't settled here either.", "As the Fermi level rises through the gap, the defect's charge seems to go from +3 to +2, then 0, then −2. (+3/+2) isn't settled, and came out 0.84 eV above the valence-band top and 3.42 eV below the conduction-band bottom. (+2/0) isn't settled, and came out 1.15 eV above the valence-band top and 3.11 eV below the conduction-band bottom. It takes more than one electron at once (negative U), and there the charge +1 lies 0.27 eV higher. (0/−2) isn't settled: at a charge of −1, the search for a trapped hole found only one that has at most a quarter of its orbital on any one atom, and whose depth this method can't give. Such a carrier can still be a small polaron that one atom shares with its neighbours. By r²SCAN or r²SCAN+rVV10, with the self-interaction taken out, most that we examined had over two thirds of their orbital on seven atoms. Whatever that state's energy, the charges 0 and −2 cross 1.15 eV above the valence-band top and 3.11 eV below the conduction-band bottom. The charge of 0 may not be stable at all, since the state at a charge of −1 may lie lower.", "Counting from the valence-band top, the study from r²SCAN's energies, in the same gap, has (+3/+2) at 0.99 eV; (+2/0) at 1.20 eV; (0/−2) unsettled at 1.22 eV. Not all of that study's levels are settled.", "At a charge of −2, its 6 nearest O (at first 2.04 to 2.29 Å away) move about 0.15 Å outwards. At a charge of 0, its 6 nearest O (at first 2.04 to 2.29 Å away) move by 0.1 to 0.5 Å outwards. At a charge of +2, its 6 nearest O (at first 2.04 to 2.29 Å away) move by 0.1 to 0.5 Å outwards. At a charge of +3, with one unpaired electron and 68% of the atoms' spin on three O and one Bi, its 6 nearest O (at first 2.04 to 2.29 Å away) move by 0.1 to 0.5 Å outwards.", "The remaining notes are on the crystal's structure and ground state.", "Without spin–orbit coupling, a wide gap in r²SCAN of an oxide of Bi is typically within about 10% of the measured edge of absorption."], "on_the_method": {"known_error": "This sort of defect wasn't checked systematically, but donors' levels deeper than 0.1 eV were 0.3 eV from measured ones on average, and anion vacancies' 0.5 eV."}}, "run_times": {"this_property": ["Our DFT code, r²SCAN single point (10 atoms, 4×4×4 k-mesh): 6 s on 4 vCPUs (AMD EPYC).", "Our DFT code, HSE06 single point with band energies (10 atoms, 50 k-points, bands at 2 k-points): 28 s on 16 vCPUs (Intel Xeon).", "Our DFT code, r²SCAN single point with band energies (10 atoms, 5×5×5 k-mesh, bands at 4 k-points): 9 s on 4 vCPUs (AMD EPYC).", "Our DFT code, r²SCAN DFPT Γ-point phonons, permittivity and Born charges with their ground state (10 atoms, 4×4×4 k-mesh, further k-points of its own for the field's response): 21 s on 16 vCPUs (AMD EPYC).", "pydefect, finite-size charge corrections, 50 runs: 2 to 5 s each on 4 vCPUs, summing to 2.2 min.", "Its runs, timed or not, include those on the perfect crystal, and the semilocal search for the defect's structures."]}}